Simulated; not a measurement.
{"formula": "Bi6Cu3S10I", "space_group": "Pnma", "property": "relaxed structure and ground state", "method": {"name": "revPBE+D3", "program": "dft", "in_general": "The crystal is relaxed with density functional theory in a plane-wave PAW code, using revPBE+D3, with spin. That is revPBE, a GGA functional, with the D3(BJ) correction for dispersion forces. DFT starts from a learned potential's guess (PET-MAD or PET-OMat) where that lies near the starting structure, and from the starting structure too where the guess goes far. A few collinear magnetic orders are tried wherever a moment survives, and the relaxation keeps the starting symmetry unless such an order lowers it. All this is at 0 K, for perfectly ordered crystals, without zero-point energy, spin–orbit coupling or a Hubbard U.", "caveats": ["Spin–orbit coupling, which is left out, may narrow or close this gap. In our tests on 266 insulators with bismuth, pooled over methods from PBE and r²SCAN to hybrids and G₀W₀, it took 0.45 eV off the gap in the median, and up to 1.7."]}, "values": {"volume_Å3_per_atom": 22.69, "density_g_per_cm3": 6.92, "formation_energy_eV_per_atom": -0.377, "band_gap_eV": 0.67, "least_direct_gap_eV": 0.69, "magnetic_order": "none"}, "structure": {"cell": {"a": 17.157, "b": 3.941, "c": 26.85}, "sites": [["Bi", "4c", 0.0086, 0.25, 0.1459], ["Bi", "4c", 0.1318, 0.25, 0.739], ["Bi", "4c", 0.25, 0.25, 0.3476], ["Bi", "4c", 0.3354, 0.25, 0.0735], ["Bi", "4c", 0.3972, 0.25, 0.5041], ["Bi", "4c", 0.4538, 0.25, 0.9349], ["Cu", "4c", 0.0649, 0.25, 0.3087], ["Cu", "4c", 0.3159, 0.25, 0.6141], ["Cu", "4c", 0.3421, 0.25, 0.752], ["S", "4c", 0.0284, 0.25, 0.9449], ["S", "4c", 0.0852, 0.25, 0.5121], ["S", "4c", 0.1381, 0.25, 0.0761], ["S", "4c", 0.1372, 0.25, 0.8385], ["S", "4c", 0.1922, 0.25, 0.6379], ["S", "4c", 0.2413, 0.25, 0.2493], ["S", "4c", 0.3728, 0.25, 0.835], ["S", "4c", 0.401, 0.25, 0.6787], ["S", "4c", 0.4763, 0.25, 0.2521], ["S", "4c", 0.4762, 0.25, 0.1186], ["I", "4c", 0.251, 0.25, 0.9546]], "relaxed_in": "revPBE+D3", "starting_structure": "a measured one from the Crystallography Open Database", "before_relaxation": {"space_group": "Pnma", "cell": {"a": 17.476, "b": 4.008, "c": 27.391}, "sites": [["Bi", "4c", 0.0088, 0.25, 0.1457], ["Bi", "4c", 0.136, 0.25, 0.7421], ["Bi", "4c", 0.2433, 0.25, 0.345], ["Bi", "4c", 0.336, 0.25, 0.0738], ["Bi", "4c", 0.3998, 0.25, 0.5067], ["Bi", "4c", 0.4566, 0.25, 0.9375], ["Cu", "4c", 0.0509, 0.25, 0.3115], ["Cu", "4c", 0.3174, 0.25, 0.6191], ["Cu", "4c", 0.3503, 0.25, 0.7523], ["S", "4c", 0.0297, 0.25, 0.9464], ["S", "4c", 0.0836, 0.25, 0.5116], ["S", "4c", 0.1372, 0.25, 0.0764], ["S", "4c", 0.1425, 0.25, 0.8371], ["S", "4c", 0.1929, 0.25, 0.635], ["S", "4c", 0.24, 0.25, 0.2498], ["S", "4c", 0.3757, 0.25, 0.834], ["S", "4c", 0.4068, 0.25, 0.679], ["S", "4c", 0.4705, 0.25, 0.2522], ["S", "4c", 0.4746, 0.25, 0.1147], ["I", "4c", 0.2506, 0.25, 0.9546]]}}, "measured": ["Measured at an unlisted temperature: a = 17.476 Å, b = 4.008 Å and c = 27.391 Å (Liang et al., Journal of Solid State Chemistry, 2015; COD 1561613). The relaxed volume is 5.4% smaller. In the measured cell, the relaxed fractional coordinates put every atom within 0.26 Å of its measured place."], "notes_on_the_results": {"notes": ["Relaxed Bi₆Cu₃S₁₀I: space group Pnma, 80 atoms in the primitive cell, 22.69 Å³ per atom, 6.92 g/cm³", "Neighbours: Bi1 has 8 S at 2.66 to 3.21 Å. Bi2 has 6 S at 2.67 to 2.95 Å [BiS₆ octahedron, uneven bonds, angles 80 to 111°]. Bi3 and Bi5 have 5 S at 2.64 to 2.91 Å, 1 Cu at 3.27 to 3.34 Å and 2 I at 3.48 Å. Bi4 has 6 S (5 at 2.66 to 2.91 and 1 at 3.39 Å), 2 Cu at 3.44 Å and 1 I at 3.50 Å. Bi6 has 6 S at 2.67 to 3.02 Å and 1 I at 3.52 Å. Cu1 and Cu3 have 4 S at 2.21 to 2.47 Å [CuS₄, with angles of 92 to 139°]. Cu2 has 4 S (1 at 2.22, 1 at 2.27 and 2 at 2.35 Å) and 1 Bi at 3.27 Å [CuS₄, with angles of 97, 113, 114 and 116°]. S1 and S4 have 5 Bi (3 at 2.64 to 2.84 and 2 at 3.20 to 3.21 Å). S2 has 5 Bi (1 at 2.67, 2 at 2.91 and 2 at 2.94 Å). S3 has 2 Cu at 2.35 Å (114° apart) and 4 Bi (2 at 2.83, 1 at 2.91 and 1 at 3.39 Å). S5, S9 and S10 have 1 Cu at 2.22 to 2.47 Å and 3 Bi at 2.66 to 2.91 Å. S6 has 2 Cu at 2.44 Å and 3 Bi (1 at 2.65 and 2 at 2.95 Å). S7 has 3 Cu (1 at 2.29 and 2 at 2.35 Å) and 3 Bi (2 at 2.91 and 1 at 3.02 Å). S8 has 2 Cu at 2.21 and 2.27 Å (113° apart) and 2 Bi at 2.66 Å. I has 6 Bi (4 at 3.48, 1 at 3.50 and 1 at 3.52 Å). The shortest Cu–Cu distance is 2.96 Å and Bi–Bi 3.94 Å.", "Formation energy: −0.377 eV per atom, from rhombohedral Bi (space group R-3m), fcc Cu (space group Fm-3m), orthorhombic S₈ (space group Fddd) and solid I₂ (space group Cmce).", "Magnetism: no moments survive from a start with parallel spins.", "Band gap (revPBE+D3): 0.67 eV, indirect, from a point near k = (0.29, 0, 0) to Γ. At their nearest, the two edges' k-points lie 0.11 Å⁻¹ apart. The least direct gap is 0.69 eV, at Γ. Spin–orbit coupling, which is left out, may narrow or close this gap. In our tests on 266 insulators with bismuth, pooled over methods from PBE and r²SCAN to hybrids and G₀W₀, it took 0.45 eV off the gap in the median, and up to 1.7. Here k is in the reciprocal axes of the conventional cell."]}, "run_times": {"this_calculation": ["The learned potential PET-MAD, first guess at the structure, which DFT may not use (80 atoms): 14 s on 4 vCPUs (AMD EPYC).", "revPBE+D3 single point, 2 runs (80 atoms): 66 s (8 k-points, spin-polarised) and 74 s (48 k-points) on 16 vCPUs (AMD EPYC).", "revPBE+D3 relaxation, 2 runs (80 atoms): 70 s (28 k-points, 2 steps) and 6.3 min (12 k-points, 10 steps) on 16 vCPUs.", "revPBE+D3 single point with band energies, 2 runs (80 atoms, 14 k-points): 58 s (bands at 13 k-points) and 1.9 min (bands at 39 k-points) on 16 vCPUs (AMD EPYC).", "s-dftd3, D3 dispersion energies at several volumes (80 atoms): 2 s on 4 vCPUs (Intel Xeon).", "Together these used 3.4 vCPU-hours."]}}